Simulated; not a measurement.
{"formula": "Mo2PdPt3", "space_group": "Pmm2", "property": "plasma frequency and Fermi velocity", "method": {"name": "r²SCAN", "program": "The DFT code and BoltzTraP2 26.3.1", "known_error": "In our tests on 28 metals, its plasma frequencies missed the measured ones by 13% in the median and were mostly too high, most of all in the magnets Fe and FeSn, at 1.7 and 2.6 times the measured."}, "notes": ["BoltzTraP2 interpolated the bands from 969 irreducible k-points. The sums over the Fermi surface are at 300 K, without spin–orbit coupling. The plasma frequency is Drude's, unscreened. All electrons are taken to have one mean free path λ, which isn't calculated. Correlations that make electrons heavier are left out."], "structure": {"cell": {"a": 2.759, "b": 3.946, "c": 8.283}, "sites": [["Mo", "1a", 0, 0, 0], ["Mo", "1d", 0.5, 0.5, 0.4989], ["Pd", "1a", 0, 0, 0.6656], ["Pt", "1a", 0, 0, 0.3396], ["Pt", "1d", 0.5, 0.5, 0.1627], ["Pt", "1d", 0.5, 0.5, 0.8335]], "relaxed_in": "r²SCAN", "starting_structure": "a calculated one from the Open Quantum Materials Database"}, "values": {"plasma_frequency_eV": 5.54, "rms_fermi_velocity_1e5_m_per_s": 5.3, "resistivity_times_mean_free_path_1e-16_ohm_m2": 9.12, "lowest_plasma_frequency_eV": 3.96, "highest_plasma_frequency_eV": 7.26, "resistivity_times_mean_free_path_along_best_axis_1e-16_ohm_m2": 5.56, "resistivity_times_mean_free_path_along_worst_axis_1e-16_ohm_m2": 17.6}, "ground_state": {"method": "r²SCAN", "program": "dft", "energy_above_hull_meV_per_atom": 0, "magnetic_order": "none"}, "notes_on_the_results": {"notes": ["The plasma frequency is 7.26 eV along a, 4.89 along b and 3.96 along c, with a root mean square of 5.54. On their own k-mesh, these sums have 0.63 states per eV and atom at the Fermi level.", "The resistivity times λ is 5.56 × 10⁻¹⁶ Ω m² along a, 10.8 along b and 17.6 along c, with a harmonic mean of 9.12."]}, "run_times": {"this_property": ["r²SCAN single point with band energies, 3 runs (6 atoms, 480 k-points): from 27 s (bands at 153 k-points) to 45 s (bands at 320 k-points) on 4 vCPUs (AMD EPYC), summing to 1.9 min.", "r²SCAN single point with band energies, 2 runs (6 atoms, 480 k-points): 12 s (bands at 392 k-points) and 23 s (bands at 969 k-points) on 16 vCPUs (AMD EPYC).", "BoltzTraP2, band interpolation and Boltzmann transport, 3 runs (6 atoms, 9 bands): from 16 s (153 irreducible k-points) to 23 s (969 irreducible k-points) on 4 vCPUs (AMD EPYC), summing to 55 s.", "Together these used 21 vCPU-minutes."]}}